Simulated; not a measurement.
{"formula": "AlTi4N3", "space_group": "P6_3/mmc", "property": "relaxed structure and ground state", "method": {"name": "BEEF-vdW", "program": "VASP 6.6.1", "in_general": "The crystal is relaxed with density functional theory in VASP, a plane-wave PAW code, using BEEF-vdW, a nonlocal van der Waals functional that was trained on molecules, solids and surfaces, with spin. DFT starts from a learned potential's guess (PET-MAD or PET-OMat) where that lies near the starting structure, and from the starting structure too where the guess goes far. A few collinear magnetic orders are tried wherever a moment survives, and the relaxation keeps the starting symmetry unless such an order lowers it. All this is at 0 K, for perfectly ordered crystals, without zero-point energy, spin–orbit coupling or a Hubbard U. VASP gives the energies, forces and stresses, and our own optimiser moves the atoms and the cell, with the stress corrected for the finite cutoff."}, "values": {"volume_Å3_per_atom": 11.39, "density_g_per_cm3": 4.75, "formation_energy_eV_per_atom": -1.405, "band_gap_eV": 0.0, "magnetic_order": "none"}, "structure": {"cell": {"a": 2.993, "c": 23.486}, "sites": [["Al", "2c", "1/3", "2/3", 0.25], ["Ti", "4e", 0, 0, 0.1546], ["Ti", "4f", "1/3", "2/3", 0.054], ["N", "2a", 0, 0, 0], ["N", "4f", "1/3", "2/3", 0.6055]], "relaxed_in": "BEEF-vdW", "starting_structure": "a measured one from the Crystallography Open Database", "before_relaxation": {"space_group": "P6_3/mmc", "cell": {"a": 2.991, "c": 23.396}, "sites": [["Al", "2c", "1/3", "2/3", 0.25], ["Ti", "4e", 0, 0, 0.1547], ["Ti", "4f", "1/3", "2/3", 0.0542], ["N", "2a", 0, 0, 0], ["N", "4f", "1/3", "2/3", 0.605]]}}, "measured": ["Measured at an unlisted temperature: a = 2.991 Å and c = 23.396 Å (Rawn et al., Materials Research Bulletin 35, 1785, 2000; COD 1526338). The relaxed volume is 0.5% larger. In the measured cell, the relaxed fractional coordinates put every atom within 0.02 Å of its measured place."], "notes_on_the_results": {"notes": ["Relaxed AlTi₄N₃: space group P6_3/mmc, 16 atoms in the primitive cell, 11.39 Å³ per atom, 4.75 g/cm³", "Neighbours: Al has 6 Ti at 2.83 Å and 6 Al at 2.99 Å [anticuboctahedron]. Ti1 has 3 N at 2.08 Å, 3 Al at 2.83 Å and 9 Ti (3 at 2.93 and 6 at 2.99 Å). Ti2 has 6 N (3 at 2.11 and 3 at 2.14 Å) and 12 Ti (3 at 2.93, 6 at 2.99 and 3 at 3.07 Å) [TiN₆ octahedron]. N1 has 6 Ti at 2.14 Å. N2 has 6 Ti (3 at 2.08 and 3 at 2.11 Å).", "Formation energy: −1.405 eV per atom, from fcc Al (space group Fm-3m), hcp Ti (space group P6_3/mmc) and N₂ molecules.", "Magnetism: no moments. No lower state came from starting with parallel spins.", "Band gap (BEEF-vdW): none, as the valence and conduction bands overlap, by at least 0.31 eV. The density of states at the Fermi level, averaged over about 0.1 eV, is 0.16 per eV per atom."]}, "run_times": {"this_calculation": ["VASP, BEEF-vdW single point, 4 runs (16 atoms): from 50 s (36 k-points, spin-polarised, light settings) to 2.4 min (338 k-points) on 32 vCPUs, summing to 5.7 min.", "The learned potential PET-OMat, finite-difference Hessian to precondition DFT's relaxation, 2 runs (16 atoms): 9 to 13 s each on 4 vCPUs.", "VASP, BEEF-vdW relaxation, 2 runs (16 atoms): 4.8 min (200 k-points, 4 steps) and 5.3 min (338 k-points, 3 steps) on 32 vCPUs.", "VASP, BEEF-vdW single point with band energies (16 atoms, 338 k-points, bands at 373 k-points): 8.7 min on 32 vCPUs (Intel Xeon).", "Together these used 13 vCPU-hours."]}}